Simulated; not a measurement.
{"step": "TiCpCl3* → TiCpCl2* + Cl*", "abbreviations": {"Cp": "cyclopentadienyl, C5H5"}, "face": "C54-TiSi₂(111)", "about": "Part of a network of reactions for the thermal atomic layer deposition of TiSi2 on itself. The slab was cut from the crystal at rev-vdW-DF2's lattice (a = 4.805, b = 8.267, c = 8.541 Å), and is 6.9 Å thick, with its lowest 42% of atoms held and Si outermost. In rev-vdW-DF2 it had the lowest surface energy of 26 endings of 9 low-index faces that aren't polar, each in its smallest cell, at chemical potentials midway between those of the film's equilibria with its two neighbouring solids. In rev-vdW-DF2's tests of this slab with Cl, CO and an adatom, a finer k-mesh than the energies' moved an energy of adsorption by up to 0.01 eV (1.1%), a wider cell (where the site was the same) by 0.006 eV (0.5%), and more held layers by 0.04 eV (3.5%), where the percentages are of those energies' mean size. The film is taken to be this form of the crystal, though it may grow in another, or be amorphous.", "method": "Plane-wave PAW DFT in our DFT code. rev-vdW-DF2 made the structures and vibrations, from starts that learned potentials proposed, and r²SCAN+rVV10, optB88-vdW and RPBE are single points on those structures. optB88-vdW is close kin to rev-vdW-DF2, so their agreement shows little, and RPBE has no dispersion, so it binds large fragments too weakly. A star marks what is adsorbed. Each fragment is alone in its cell on a clean face, where a film that grows is crowded and rough. Energies are electronic, with no zero-point energy unless they say so. The slab is Ti24Si48, with its lowest 30 atoms held, in a cell of 1.36 nm² by 25 Å, with a dipole correction. Its k-mesh is 2×2 shifted for structures and 3×3 for energies, which are extrapolated from a Gaussian smearing of 0.2 eV. Each energy had a search for lower electronic states. rev-vdW-DF2's also tested for a magnet, and the other methods have spin only where it found one. Wavenumbers are with the slab held still, so by the reduced mass the stretch of a bond to one of its atoms is too low, by up to about half where that atom is much the lighter. Reactants and products are each at their lowest found, and apart, from runs that aren't among those timed here. For a metal complex that any cycle doses, a whole silane, H2, O2, O3 and N2O, that is only among the forms in which it lands from the gas. Free molecules and solids were relaxed in rev-vdW-DF2 too, in cells and meshes of their own, and each method has one cutoff for them and the slab. Atoms count as bonded within 1.22 times the sum of their covalent radii plus 0.1 Å, and hollows of different stacking aren't told apart.", "search": "The learned potential PET-MAD began 18 scans and 40 guesses with the bonds half made, and refined the lowest, which it also tried at 24 other places. Another learned potential climbed from 32 copies of the lowest tops. DFT tried 4 of the lowest paths, and a lower one may exist. Moves between sites and conformers are taken to be faster than the step. One calculator jumped between all these structures, which is the likely cause of any warning on its trajectory's energy.", "known_errors": ["Against 15 barriers of small molecules on Ru, Rh, Ir and NiAl, derived from measurements (three are those of functionals that match molecular beams, one of them RPBE), the mean absolute error was 0.41 eV (46% of the mean size) in rev-vdW-DF2, 0.50 (55%) in r²SCAN+rVV10, 0.35 (39%) in optB88-vdW and 0.16 (18%) in RPBE. On average rev-vdW-DF2 put the 7 from the gas 0.56 eV (77%) too low, the 5 splittings on the surface 0.29 eV (31%) too low and the 3 recombinations 0.28 eV (22%) too high. In rev-vdW-DF2, 29 differences between them of over 0.2 eV (0.87 on average) were 58% off, and 86% had the right sign. So rev-vdW-DF2 missed our pass mark (0.2 eV and 25%, with differences under 50% off and 85% right in sign). RPBE met it. Trends between faces are barely tested. No measured case had a halogen, a precursor or a large ligand, or was on Mo or a silicide.", "In all 26 whole reactions that were checked against tabulated enthalpies (of metal halides, carbonyls and RuO₄), all four methods put the way from the gaseous precursor to the film too far uphill, by a mean 1.6 to 1.9 eV a molecule (47% to 57% of the mean size). Their spread doesn't show this error, and how it's shared among the steps is unknown.", "A random 162 steps were searched again on PET-MAD alone, about three times as hard and from another seed. In rev-vdW-DF2 its top was over 0.1 eV lower (about 14% of a typical barrier) in 24, and that much higher in 11. Only 10 of the lower ones were converged saddles that lead to the products, and those were at most 0.5 eV lower.", "As a test of the program alone, VASP made r²SCAN+rVV10 single points on the same structures for 1099 steps of smaller fragments without spin. Its barriers differed from our DFT code's by a mean 0.004 eV (0.6% of their mean size), and by at most 0.03."], "outcome": "The top is a saddle that was converged on DFT's forces, with a negative curvature along its mode. DFT relaxations from its two sides gave the structures before and after it. Those could stop at 0.05 eV/Å, so either may be a shelf and no true minimum.", "reaction_energy_eV": {"rev-vdW-DF2": -0.3, "r²SCAN+rVV10": -0.28, "optB88-vdW": -0.19, "RPBE": 0.21, "range": "0.51 eV, 208% of their mean size (0.11 eV without RPBE)", "signs": "differ, but only by RPBE's"}, "in_rev-vdW-DF2": {"apart": {"TiCpCl3*": "no bond to the slab", "TiCpCl2*": "Ti to 2 Si and 1 Ti; Cl to 1 Ti", "Cl*": "Cl to 1 Si and 1 Ti"}, "along_the_path": {"before": {"eV_against_the_top_on_the_structures_mesh": -0.2, "parting_Ti1–Cl14_Å": 2.58, "bonded": "Ti to 2 Si and 1 Ti; Cl to 1 Ti (×2); Cl to 1 Si"}, "top": {"eV_against_the_top_on_the_structures_mesh": 0.0, "parting_Ti1–Cl14_Å": 3.39, "bonded": "Ti to 3 Si and 1 Ti; Cl to 1 Ti; Cl to 1 Si; Cl to 1 Si and 1 Ti"}, "after": {"eV_against_the_top_on_the_structures_mesh": -0.46, "parting_Ti1–Cl14_Å": 4.41, "bonded": "Ti to 2 Si and 1 Ti; Cl to 1 Ti; Cl to 1 Si"}}, "at_the_top": {"bonds_to_the_slab_Å": {"Ti1–Si(s)": [2.84, 3.04, 3.17], "Ti1–Ti(s)": [2.98], "Cl12–Ti(s)": [2.61], "Cl13–Si(s)": [2.37], "Cl14–Ti(s)": [2.54], "Cl14–Si(s)": [2.71]}, "own_bonds_Å": {"Ti1–C2": 2.39, "Ti1–C4": 2.35, "C2–C4": 1.42, "Ti1–C6": 2.34, "C4–C6": 1.42, "Ti1–C8": 2.38, "C6–C8": 1.42, "Ti1–C10": 2.42, "C2–C10": 1.42, "C8–C10": 1.41, "Ti1–Cl12": 2.39, "Ti1–Cl13": 2.48}, "bader_charge_e": -0.73, "bader_charges_e": {"Ti1": 1.52, "C2": -0.13, "C4": -0.13, "C6": -0.13, "C8": -0.14, "C10": -0.15, "Cl12": -0.63, "Cl13": -0.64, "Cl14": -0.65}, "work_function_eV": {"clean": 4.68, "with_it": 4.35}, "d_band_centre_of_the_bonded_atoms_when_clean_eV": 1.13, "moment_of_the_cell_μB": 0.3, "largest_move_of_a_slab_atom_Å": 0.23, "wavenumbers_cm-1": "80i 33 46 57 68 97 110 115 132 156 162 198 204 239 244 291 316 351 583 589 797 805 819 826 829 895 897 1006 1013 1053 1058 1128 1248 1356 1365 1421 1428 3122 3136 3144 3150 3161"}}, "notes": ["TiCpCl3* is taken as it lands from the gas, with no full bond from its Ti to the slab. A form with one may be much lower, and may be the one in which it lands on another face.", "In RPBE the reactant lies above the free molecule at this structure, so that method's rates here mean little."], "run_times": ["a search for a fragment's poses with the learned potential PET-MAD (86 atoms): 881 s on 16 vCPUs (AMD EPYC).", "a search for a step's saddles with the learned potential PET-MAD (86 atoms): 1,390 s on 16 vCPUs (AMD EPYC).", "rev-vdW-DF2 search for a saddle and its ends in our DFT code, with the learned potential PET-MAD choosing the steps, 2 runs (86 atoms): 5,705 to 11,630 s each on 16 vCPUs (Intel Xeon).", "rev-vdW-DF2 relaxation of a slab in our DFT code (72 atoms): 25 s on 16 vCPUs (AMD EPYC).", "rev-vdW-DF2 single point on a slab in our DFT code, with a search for lower electronic states, 3 runs (72 to 86 atoms): 14 to 272 s each on 16 vCPUs (AMD EPYC).", "r²SCAN+rVV10 single point on a slab in our DFT code, with a search for lower electronic states, 2 runs (72 to 86 atoms): 85 to 261 s each on 16 vCPUs (AMD EPYC).", "optB88-vdW single point on a slab in our DFT code, with a search for lower electronic states, 2 runs (72 to 86 atoms): 27 to 627 s each on 16 vCPUs (AMD EPYC, Intel Xeon).", "RPBE single point on a slab in our DFT code, with a search for lower electronic states, 2 runs (72 to 86 atoms): 19 to 144 s each on 16 vCPUs (AMD EPYC).", "searches for saddles and their ends with a learned potential, and not DFT (86 atoms): 15 s on one shared H100.", "rev-vdW-DF2 force constants of an adsorbate by finite differences in our DFT code, 3 runs (86 atoms): 575 to 1,004 s each on 16 vCPUs (AMD EPYC, Intel Xeon)."]}